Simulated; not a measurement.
{"formula": "MoOF4", "space_group": "P2_1/c", "property": "refractive index and optical absorption", "method": {"name": "r²SCAN+rVV10 by independent particles, moved to HSE06's gap, without excitons, local fields, phonons or spin–orbit coupling", "program": "dft", "known_error": "In our tests on 54 crystals with direct gaps over 1.2 eV, it missed the refractive index measured below the gap by 3% on average, while Abbe numbers were about a quarter too high, and absorption near the edge was often only half the measured."}, "notes": ["Local fields would lower the index and the absorption most for light polarised perpendicular to its chains.", "The onsets share the error of HSE06's gap. In our tests on 35 oxides of early transition metals to which it gave over 4 eV, HSE06's gap was always wider than the measured one, mostly an edge of absorption, by 1.0 eV on average.", "Coordinates of k are in the reciprocal axes of the conventional cell.", "The remaining notes are on the crystal's structure and ground state.", "In a wide-gap oxide of Ti, V, Nb, Ta, Mo or W, the gap in r²SCAN+rVV10 is typically 0 to 15% below the measured edge of absorption, by our tests."], "values": {"refractive_index_at_long_wavelengths": 1.73, "electronic_permittivity": 2.98, "refractive_index_at_589_nm": 1.76, "refractive_index_at_589_nm_by_polarisation": {"along b": 1.73, "at 5° from a": 1.74, "nearly perpendicular to the ab plane": 1.79}, "birefringence_at_long_wavelengths": 0.054, "birefringence_at_589_nm": 0.057, "abbe_number": 36, "onset_of_direct_absorption_at_1_per_μm_eV": 5.59, "onset_above_band_gap_eV": 0.02, "onset_of_direct_absorption_at_10_per_μm_eV": 6.39, "direct_absorption_at_589_nm_per_μm": 0, "efficiency_of_an_ideal_solar_cell_0.5_μm_thick_by_direct_absorption_percent": 0.0}, "structure": {"cell": {"a": 5.364, "b": 16.391, "c": 7.669, "beta": 92.29}, "sites": [["Mo", "4e", 0.2334, 0.1087, 0.0928], ["Mo", "4e", 0.241, 0.6429, 0.0108], ["O", "4e", 0.0624, 0.6399, 0.8307], ["O", "4e", 0.3853, 0.0717, 0.9277], ["F", "4e", 0.0124, 0.1613, 0.3202], ["F", "4e", 0.0889, 0.582, 0.4723], ["F", "4e", 0.1926, 0.2158, 0.0279], ["F", "4e", 0.2305, 0.5375, 0.0917], ["F", "4e", 0.2496, 0.0241, 0.2503], ["F", "4e", 0.3007, 0.753, 0.0377], ["F", "4e", 0.4505, 0.1271, 0.5757], ["F", "4e", 0.5099, 0.1506, 0.2349]], "relaxed_in": "r²SCAN+rVV10", "starting_structure": "a measured one from the Crystallography Open Database"}, "ground_state": {"method": "r²SCAN+rVV10", "program": "dft", "energy_above_hull_meV_per_atom": 0, "magnetic_order": "none"}, "notes_on_the_results": {"notes": ["Every transition is moved up by 1.34 eV, which makes the least direct gap 5.59 eV, as in HSE06. That is also its band gap, to within 0.02 eV.", "The transition across r²SCAN+rVV10's least direct gap, at a point near k = (0.24, 0, −0.33), is weak: its Kane energy 2|p|²/m is 0.02 eV, as a mean over polarisations. That is summed over the 2 transitions within about 0.03 eV of the lowest. The first transition at that point whose mean Kane energy is 1 eV or more lies 0.95 eV higher.", "The polarisations' onsets lie close together: their spread, from where one reaches 1 per μm to where all do, is 0.07 eV.", "Up to 13 eV, the mean ε₂, smoothed, has peaks of 0.46 at 5.9 eV, 6.8 at 7.3 eV and 4.9 at 11.3 eV.", "The remaining notes are on the crystal's structure and ground state.", "Its volume ends 8% smaller than in the measured structure from which it began. The calculation leaves out thermal and zero-point expansion."]}, "run_times": {"this_property": ["HSE06 single point with band energies (48 atoms, 8 k-points, bands at 8 k-points): 71 s on 32 vCPUs (AMD EPYC).", "r²SCAN+rVV10 single point with independent-particle optics, 2 runs (48 atoms, 24 k-points): 41 s (1 k-point for the optics, 123 empty bands) and 11 min (184 empty bands) on 16 vCPUs (AMD EPYC).", "Together these used 3.7 vCPU-hours."]}}